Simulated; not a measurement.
{"series": "CHCHCHC* → CHCHC* + CH*, on the clean faces of conductors", "what_changes": "the face", "about": "These values are gathered from the members' own records, and the series may have further members that aren't given here. A pair of members is compared in the methods that have both. The methods disagree on it if two put it in opposite orders, each by more than any stated margin, and it's otherwise too close to tell if one is within that margin. Signs are counted likewise. A percentage is null where the mean size is within the margin. Agreement between methods doesn't show that they're right.", "quantities": [{"quantity": "the reaction's energy, in eV", "methods_and_checks": ["Plane-wave PAW DFT. rev-vdW-DF2 made the structures and vibrations, from starts that learned potentials proposed, and r²SCAN+rVV10, optB88-vdW and RPBE are single points on those structures. optB88-vdW is close kin to rev-vdW-DF2, so their agreement shows little, and RPBE has no dispersion, so it binds large fragments too weakly. A star marks what is adsorbed. Each fragment is alone in its cell on a clean face, where a film that grows is crowded and rough. Energies are electronic, with no zero-point energy unless they say so. Against 9 binding energies of H, O and small molecules on Ru, Rh and Ir, derived from measurements, the mean absolute error was 0.33 eV (29% of the mean size) in rev-vdW-DF2, 0.49 (43%) in r²SCAN+rVV10, 0.33 (29%) in optB88-vdW and 0.29 (25%) in RPBE. In rev-vdW-DF2, all of them were too strong. RPBE's error is mostly that of NH₃ and two alkanes, which it binds too weakly or not at all. In rev-vdW-DF2, 7 differences between them of over 0.2 eV (0.61 on average) were 25% off, and 100% had the right sign. So rev-vdW-DF2 missed our pass mark (0.2 eV and 25%, with differences under 50% off and 85% right in sign). Trends between faces are barely tested. No measured case had a halogen, a precursor or a large ligand, or was on Mo or a compound."], "members": [{"member": "Al₃Sc(111)", "rev-vdW-DF2": 0.61, "r²SCAN+rVV10": 0.53, "optB88-vdW": 0.51, "RPBE": 0.71}, {"member": "CoSi(100)", "rev-vdW-DF2": 0.61, "r²SCAN+rVV10": 0.52, "optB88-vdW": 0.63, "RPBE": 0.5}, {"member": "CsCl-type RuSi(110)", "rev-vdW-DF2": 0.31, "r²SCAN+rVV10": 0.36, "optB88-vdW": 0.23, "RPBE": 0.34}, {"member": "HfSi(210)", "rev-vdW-DF2": 0.25, "r²SCAN+rVV10": 0.22, "optB88-vdW": 0.21, "RPBE": 0.33}, {"member": "Ir(111)", "rev-vdW-DF2": -0.22, "r²SCAN+rVV10": -0.3, "optB88-vdW": -0.18, "RPBE": -0.19}, {"member": "Mo₃Si(110)", "rev-vdW-DF2": 0.1, "r²SCAN+rVV10": 0.12, "optB88-vdW": 0.14, "RPBE": 0.12}, {"member": "NiSi(010)", "note": "CHCHCHC* moves an atom of the slab by 1.03 Å, so it doesn't simply lie on the face as that was cut.", "rev-vdW-DF2": 0.11, "r²SCAN+rVV10": -0.04, "optB88-vdW": 0.13, "RPBE": 0.14}, {"member": "Pt(111)", "rev-vdW-DF2": -0.14, "r²SCAN+rVV10": -0.37, "optB88-vdW": 0.01, "RPBE": 0.04}, {"member": "Rh(111)", "rev-vdW-DF2": 0.0, "r²SCAN+rVV10": -0.09, "optB88-vdW": 0.0, "RPBE": -0.01}, {"member": "Ru(0001)", "rev-vdW-DF2": -0.01, "r²SCAN+rVV10": -0.1, "optB88-vdW": -0.03, "RPBE": 0.0}, {"member": "Ru(10-11)", "rev-vdW-DF2": -0.5, "r²SCAN+rVV10": -0.63, "optB88-vdW": -0.41, "RPBE": -0.47}, {"member": "RuAl(100)", "rev-vdW-DF2": 0.57, "r²SCAN+rVV10": 0.66, "optB88-vdW": 0.58, "RPBE": 0.64}, {"member": "TiSi(210)", "rev-vdW-DF2": 0.58, "r²SCAN+rVV10": 0.54, "optB88-vdW": 0.54, "RPBE": 0.61}, {"member": "ZrSi₂(021)", "rev-vdW-DF2": -0.64, "r²SCAN+rVV10": -0.81, "optB88-vdW": -0.67, "RPBE": -0.7}, {"member": "tetragonal MoSi₂(110)", "rev-vdW-DF2": -0.82, "r²SCAN+rVV10": -1.01, "optB88-vdW": -0.83, "RPBE": -0.74}, {"member": "θ-CuAl₂(001)", "rev-vdW-DF2": -0.27, "r²SCAN+rVV10": -0.17, "optB88-vdW": -0.47, "RPBE": -0.51}, {"member": "θ-CuAl₂(101)", "rev-vdW-DF2": 0.32, "r²SCAN+rVV10": 0.25, "optB88-vdW": 0.32, "RPBE": 0.39}], "agreement": {"margin": 0.05, "all methods but RPBE": {"on_each_member's_sign": {"agree": 13, "disagree": 0, "too_close_to_tell": 4}, "on_each_pair's_order": {"agree": 118, "disagree": 5, "too_close_to_tell": 13}}, "all methods": {"on_each_member's_sign": {"agree": 13, "disagree": 0, "too_close_to_tell": 4}, "on_each_pair's_order": {"agree": 117, "disagree": 8, "too_close_to_tell": 11}}, "r²SCAN+rVV10 against rev-vdW-DF2": {"on_each_member's_sign": {"agree": 14, "disagree": 0, "too_close_to_tell": 3}, "on_each_pair's_order": {"agree": 122, "disagree": 2, "too_close_to_tell": 12}, "mean_difference": -0.0694, "mean_absolute_difference_as_percent_of_the_mean_size": 28.1, "mean_absolute_difference_in_changes_between_members_as_percent_of_their_mean_size": 21.1}, "optB88-vdW against rev-vdW-DF2": {"on_each_member's_sign": {"agree": 14, "disagree": 0, "too_close_to_tell": 3}, "on_each_pair's_order": {"agree": 122, "disagree": 1, "too_close_to_tell": 13}, "mean_difference": -0.00882, "mean_absolute_difference_as_percent_of_the_mean_size": 14.7, "mean_absolute_difference_in_changes_between_members_as_percent_of_their_mean_size": 16.3}, "RPBE against rev-vdW-DF2": {"on_each_member's_sign": {"agree": 14, "disagree": 0, "too_close_to_tell": 3}, "on_each_pair's_order": {"agree": 121, "disagree": 0, "too_close_to_tell": 15}, "mean_difference": 0.02, "mean_absolute_difference_as_percent_of_the_mean_size": 19.5, "mean_absolute_difference_in_changes_between_members_as_percent_of_their_mean_size": 18.6}}}, {"quantity": "the barrier, as the rise from the reactants to the highest of them, the top and the products, in eV", "methods_and_checks": ["Plane-wave PAW DFT. rev-vdW-DF2 made the structures and vibrations, from starts that learned potentials proposed, and r²SCAN+rVV10, optB88-vdW and RPBE are single points on those structures. optB88-vdW is close kin to rev-vdW-DF2, so their agreement shows little, and RPBE has no dispersion, so it binds large fragments too weakly. A star marks what is adsorbed. Each fragment is alone in its cell on a clean face, where a film that grows is crowded and rough. Energies are electronic, with no zero-point energy unless they say so. Against 15 barriers of small molecules on Ru, Rh, Ir and NiAl, derived from measurements (three are those of functionals that match molecular beams, one of them RPBE), the mean absolute error was 0.41 eV (46% of the mean size) in rev-vdW-DF2, 0.50 (55%) in r²SCAN+rVV10, 0.35 (39%) in optB88-vdW and 0.16 (18%) in RPBE. On average rev-vdW-DF2 put the 7 from the gas 0.56 eV (77%) too low, the 5 splittings on the surface 0.29 eV (31%) too low and the 3 recombinations 0.28 eV (22%) too high. In rev-vdW-DF2, 29 differences between them of over 0.2 eV (0.87 on average) were 58% off, and 86% had the right sign. So rev-vdW-DF2 missed our pass mark (0.2 eV and 25%, with differences under 50% off and 85% right in sign). RPBE met it. Trends between faces are barely tested. No measured case had a halogen, a precursor or a large ligand, or was on Mo or a silicide."], "members": [{"member": "Al₃Sc(111)", "rev-vdW-DF2": 1.42, "r²SCAN+rVV10": 1.5, "optB88-vdW": 1.37, "RPBE": 1.52}, {"member": "CoSi(100)", "rev-vdW-DF2": 1.5, "r²SCAN+rVV10": 1.53, "optB88-vdW": 1.45, "RPBE": 1.46}, {"member": "CsCl-type RuSi(110)", "rev-vdW-DF2": 1.54, "r²SCAN+rVV10": 1.6, "optB88-vdW": 1.63, "RPBE": 1.57}, {"member": "HfSi(210)", "rev-vdW-DF2": 1.31, "r²SCAN+rVV10": 1.42, "optB88-vdW": 1.28, "RPBE": 1.44}, {"member": "Ir(111)", "rev-vdW-DF2": 0.89, "r²SCAN+rVV10": 0.92, "optB88-vdW": 0.94, "RPBE": 0.93}, {"member": "Mo₃Si(110)", "rev-vdW-DF2": 1.37, "r²SCAN+rVV10": 1.43, "optB88-vdW": 1.42, "RPBE": 1.4}, {"member": "NiSi(010)", "note": "CHCHCHC* moves an atom of the slab by 1.03 Å, so it doesn't simply lie on the face as that was cut. The top moves an atom of the slab by 1.06 Å, so it doesn't simply lie on the face as that was cut.", "rev-vdW-DF2": 1.78, "r²SCAN+rVV10": 1.88, "optB88-vdW": 1.82, "RPBE": 1.83}, {"member": "Pt(111)", "rev-vdW-DF2": 1.16, "r²SCAN+rVV10": 1.09, "optB88-vdW": 1.35, "RPBE": 1.41}, {"member": "Rh(111)", "rev-vdW-DF2": 0.92, "r²SCAN+rVV10": 0.96, "optB88-vdW": 0.94, "RPBE": 0.94}, {"member": "Ru(0001)", "rev-vdW-DF2": 0.83, "r²SCAN+rVV10": 0.87, "optB88-vdW": 0.85, "RPBE": 0.84}, {"member": "Ru(10-11)", "rev-vdW-DF2": 0.75, "r²SCAN+rVV10": 0.78, "optB88-vdW": 0.79, "RPBE": 0.77}, {"member": "RuAl(100)", "rev-vdW-DF2": 1.33, "r²SCAN+rVV10": 1.41, "optB88-vdW": 1.39, "RPBE": 1.52}, {"member": "TiSi(210)", "rev-vdW-DF2": 1.67, "r²SCAN+rVV10": 1.78, "optB88-vdW": 1.62, "RPBE": 1.73}, {"member": "ZrSi₂(021)", "rev-vdW-DF2": 1.27, "r²SCAN+rVV10": 1.3, "optB88-vdW": 1.23, "RPBE": 1.26}, {"member": "tetragonal MoSi₂(110)", "rev-vdW-DF2": 1.37, "r²SCAN+rVV10": 1.45, "optB88-vdW": 1.41, "RPBE": 1.44}, {"member": "θ-CuAl₂(001)", "rev-vdW-DF2": 1.2, "r²SCAN+rVV10": 1.34, "optB88-vdW": 1.12, "RPBE": 1.22}, {"member": "θ-CuAl₂(101)", "rev-vdW-DF2": 1.44, "r²SCAN+rVV10": 1.63, "optB88-vdW": 1.46, "RPBE": 1.58}], "agreement": {"margin": 0.05, "all methods but RPBE": {"on_each_member's_sign": {"agree": 17, "disagree": 0}, "on_each_pair's_order": {"agree": 108, "disagree": 4, "too_close_to_tell": 24}}, "all methods": {"on_each_member's_sign": {"agree": 17, "disagree": 0}, "on_each_pair's_order": {"agree": 101, "disagree": 6, "too_close_to_tell": 29}}, "r²SCAN+rVV10 against rev-vdW-DF2": {"on_each_member's_sign": {"agree": 17, "disagree": 0}, "on_each_pair's_order": {"agree": 118, "disagree": 1, "too_close_to_tell": 17}, "mean_difference": 0.0671, "mean_absolute_difference_as_percent_of_the_mean_size": 5.9, "mean_absolute_difference_in_changes_between_members_as_percent_of_their_mean_size": 18.4}, "optB88-vdW against rev-vdW-DF2": {"on_each_member's_sign": {"agree": 17, "disagree": 0}, "on_each_pair's_order": {"agree": 114, "disagree": 2, "too_close_to_tell": 20}, "mean_difference": 0.0188, "mean_absolute_difference_as_percent_of_the_mean_size": 4.2, "mean_absolute_difference_in_changes_between_members_as_percent_of_their_mean_size": 21.5}, "RPBE against rev-vdW-DF2": {"on_each_member's_sign": {"agree": 17, "disagree": 0}, "on_each_pair's_order": {"agree": 108, "disagree": 4, "too_close_to_tell": 24}, "mean_difference": 0.0653, "mean_absolute_difference_as_percent_of_the_mean_size": 5.6, "mean_absolute_difference_in_changes_between_members_as_percent_of_their_mean_size": 24.4}}}]}